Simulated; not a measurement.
{"step": "Mo(N(CH3)2)2* → Mo(CH3NCH2)(N(CH3)2)* + H*", "face": "β-Mo₂N(001)", "about": "Part of a network of reactions for the thermal atomic layer deposition of Mo2N on itself. The slab was cut from the crystal at rev-vdW-DF2's lattice (a = 4.244, c = 7.987 Å), and is 10.3 Å thick, with its lowest 67% of atoms held and Mo and N outermost. In rev-vdW-DF2 it had the lowest surface energy of 12 endings with the film's own formula, of 8 low-index faces that aren't polar, each in its smallest cell. In rev-vdW-DF2's tests of this slab with Cl, CO and an adatom, a finer k-mesh than the energies' moved an energy of adsorption by up to 0.03 eV (1.3%), a wider cell (where the site was the same) by 0.01 eV (0.4%), and more held layers by 0.01 eV (0.6%), where the percentages are of those energies' mean size. In rev-vdW-DF2 3.5% of the bulk crystal's phonon modes are imaginary, down to 125i cm⁻¹, so it may distort, though this slab didn't. By that functional's static energies this ending would take up more N wherever the film is stable, so a lone fragment here binds to a face that would probably be partly covered. Vibrations are taken on a rigid slab, so by the reduced mass the stretch of a bond to one of its N, other than H's, can be a quarter or more too low. The film is taken to be this form of the crystal, though it may grow in another, or be amorphous.", "method": "Plane-wave PAW DFT in our DFT code. rev-vdW-DF2 made the structures and vibrations, from starts that learned potentials proposed, and r²SCAN+rVV10, optB88-vdW and RPBE are single points on those structures. optB88-vdW is close kin to rev-vdW-DF2, so their agreement shows little, and RPBE has no dispersion, so it binds large fragments too weakly. A star marks what is adsorbed. Each fragment is alone in its cell on a clean face, where a film that grows is crowded and rough. Energies are electronic, with no zero-point energy unless they say so. The slab is Mo72N36, with its lowest 72 atoms held, in a cell of 1.08 nm² by 27.5 Å, with a dipole correction. Its k-mesh is 2×2 shifted for structures and 3×3 shifted for energies, which are extrapolated from a Gaussian smearing of 0.2 eV. Each energy had a search for lower electronic states. rev-vdW-DF2's also tested for a magnet, and the other methods have spin only where it found one. Wavenumbers are with the slab held still, so by the reduced mass the stretch of a bond to one of its atoms is too low, by up to about half where that atom is much the lighter. Reactants and products are each at their lowest found, and apart, from runs that aren't among those timed here. Atoms count as bonded within 1.22 times the sum of their covalent radii plus 0.1 Å, and hollows of different stacking aren't told apart.", "search": "The learned potential PET-MAD began 18 scans and 40 guesses with the bonds half made, and refined the lowest, which it also tried at 24 other places. Another learned potential climbed from 32 copies of the lowest tops. DFT tried 3 of the lowest paths, and a lower one may exist. Moves between sites and conformers are taken to be faster than the step. One calculator jumped between all these structures, which is the likely cause of any warning on its trajectory's energy.", "known_errors": ["Against 15 barriers of small molecules on Ru, Rh, Ir and NiAl, derived from measurements (three are those of functionals that match molecular beams, one of them RPBE), the mean absolute error was 0.41 eV (46% of the mean size) in rev-vdW-DF2, 0.50 (55%) in r²SCAN+rVV10, 0.35 (39%) in optB88-vdW and 0.16 (18%) in RPBE. On average rev-vdW-DF2 put the 7 from the gas 0.56 eV (77%) too low, the 5 splittings on the surface 0.29 eV (31%) too low and the 3 recombinations 0.28 eV (22%) too high. In rev-vdW-DF2, 29 differences between them of over 0.2 eV (0.87 on average) were 58% off, and 86% had the right sign. So rev-vdW-DF2 missed our pass mark (0.2 eV and 25%, with differences under 50% off and 85% right in sign). RPBE met it. Trends between faces are barely tested. No measured case had a halogen, a precursor or a large ligand, or was on Mo or a silicide.", "In all 26 whole reactions that were checked against tabulated enthalpies (of metal halides, carbonyls and RuO₄), all four methods put the way from the gaseous precursor to the film too far uphill, by a mean 1.6 to 1.9 eV a molecule (47% to 57% of the mean size). Their spread doesn't show this error, and how it's shared among the steps is unknown.", "A random 162 steps were searched again on PET-MAD alone, about three times as hard and from another seed. In rev-vdW-DF2 its top was over 0.1 eV lower (about 14% of a typical barrier) in 24, and that much higher in 11. Only 10 of the lower ones were converged saddles that lead to the products, and those were at most 0.5 eV lower.", "As a test of the program alone, VASP made r²SCAN+rVV10 single points on the same structures for 1099 steps of smaller fragments without spin. Its barriers differed from our DFT code's by a mean 0.004 eV (0.6% of their mean size), and by at most 0.03."], "outcome": "The top is a saddle that was converged on DFT's forces, with a negative curvature along its mode. DFT relaxations from its two sides gave the structures before and after it. Those could stop at 0.05 eV/Å, so either may be a shelf and no true minimum.", "top_above_the_reactants_eV": {"rev-vdW-DF2": 0.62, "r²SCAN+rVV10": 0.7, "optB88-vdW": 0.73, "RPBE": 0.67, "range": "0.11 eV, 16% of their mean size (0.11 eV without RPBE)"}, "reaction_energy_eV": {"rev-vdW-DF2": -0.33, "r²SCAN+rVV10": -0.27, "optB88-vdW": -0.18, "RPBE": -0.21, "range": "0.15 eV, 61% of their mean size (0.15 eV without RPBE)", "signs": "agree"}, "rates": {"about": "By transition-state theory, at kT/h over the highest in free energy of the top and the two sides, with no tunnelling, diffusion or count of equivalent paths. Where two fragments meet, a constant is per site, and is to be multiplied by both coverages. The adsorbate's atoms vibrate harmonically on a rigid slab, with imaginary modes and those under 50 cm⁻¹ raised to that, which understates the entropy of what is loosely bound.", "°C": [200, 300, 400], "forward": {"rev-vdW-DF2_zero_point_change_to_the_top_eV": -0.16, "rev-vdW-DF2_prefactor_over_the_top_at_300_°C_per_s": "9.0e+12", "log10_rate_constant_per_s": {"rev-vdW-DF2": [8.0, 8.9, 9.6], "r²SCAN+rVV10": [7.1, 8.2, 8.9], "optB88-vdW": [6.8, 7.9, 8.7], "RPBE": [7.5, 8.5, 9.2], "range": [1.2, 1.0, 0.9], "range_without_RPBE": [1.2, 1.0, 0.9]}}, "backward": {"rev-vdW-DF2_zero_point_change_to_the_top_eV": 0.04, "rev-vdW-DF2_prefactor_over_the_top_at_300_°C_per_s": "1.7e+13", "log10_rate_constant_per_s": {"rev-vdW-DF2": [2.7, 4.5, 5.9], "r²SCAN+rVV10": [2.4, 4.4, 5.7], "optB88-vdW": [3.1, 4.9, 6.2], "RPBE": [3.4, 5.2, 6.4], "range": [1.0, 0.8, 0.7], "range_without_RPBE": [0.7, 0.5, 0.5]}}}, "in_rev-vdW-DF2": {"apart": {"Mo(N(CH3)2)2*": "Mo to 4 Mo; N to 1 Mo (×2)", "Mo(CH3NCH2)(N(CH3)2)*": "Mo to 4 Mo; N to 1 Mo (×2)", "H*": "H to 4 Mo"}, "along_the_path": {"before": {"eV_against_the_top_on_the_structures_mesh": -0.49, "parting_C7–H9_Å": 1.17, "bonded": "Mo to 4 Mo; N to 1 Mo (×2)"}, "top": {"eV_against_the_top_on_the_structures_mesh": 0.0, "parting_C7–H9_Å": 1.52, "bonded": "Mo to 4 Mo; N to 1 Mo (×2)"}, "after": {"eV_against_the_top_on_the_structures_mesh": -0.69, "parting_C7–H9_Å": 2.59, "bonded": "Mo to 4 Mo; N to 1 Mo (×2); H to 1 Mo"}}, "at_the_top": {"bonds_to_the_slab_Å": {"Mo1–Mo(s)": [2.44, 2.82, 2.85, 3.15], "N6–Mo(s)": [2.19], "N15–Mo(s)": [2.2]}, "own_bonds_Å": {"Mo1–N6": 2.11, "C2–N6": 1.47, "Mo1–C7": 2.25, "N6–C7": 1.42, "Mo1–H9": 1.78, "Mo1–N15": 2.12, "C11–N15": 1.48, "N15–C16": 1.47}, "bader_charge_e": -0.44, "bader_charges_e": {"Mo1": 0.74, "C2": 0.32, "N6": -1.13, "C7": 0.18, "C11": 0.29, "N15": -1.12, "C16": 0.3}, "work_function_eV": {"clean": 4.15, "with_it": 3.27}, "d_band_centre_of_the_bonded_atoms_when_clean_eV": -0.3, "largest_move_of_a_slab_atom_Å": 0.19, "wavenumbers_cm-1": "995i 82 87 96 106 126 139 169 183 213 224 245 258 271 281 295 406 443 458 502 509 547 872 894 930 1008 1054 1058 1080 1099 1102 1111 1180 1192 1193 1369 1384 1392 1412 1417 1420 1424 1433 1434 1435 1725 2846 2853 2886 2909 2914 2922 2937 2987 2991 3009 3020", "structure_Å": "Mo1 0.00 0.00 1.67; C2 2.81 -0.67 2.87; H3 3.28 0.21 2.41; H4 3.58 -1.46 2.99; H5 2.42 -0.40 3.86; N6 1.73 -1.15 2.00; C7 0.71 -1.90 2.64; H8 0.58 -2.94 2.30; H9 -0.63 -1.64 1.99; H10 0.69 -1.80 3.74; C11 -2.44 1.51 2.70; H12 -3.00 0.69 2.22; H13 -3.06 2.44 2.65; H14 -2.28 1.26 3.76; N15 -1.15 1.74 2.01; C16 -0.40 2.75 2.77; H17 -0.91 3.74 2.70; H18 -0.36 2.48 3.84; H19 0.62 2.87 2.38; Mo(s) 1.74 1.74 -0.29; Mo(s) -1.13 -1.12 -0.18; Mo(s) 1.81 -1.11 -0.18; Mo(s) -1.16 1.83 -0.18"}}, "run_times": ["a search for a fragment's poses with the learned potential PET-MAD (127 atoms): 1,287 s on 16 vCPUs (AMD EPYC).", "a search for a step's saddles with the learned potential PET-MAD (127 atoms): 1,609 s on 16 vCPUs (Intel Xeon).", "rev-vdW-DF2 search for a saddle and its ends in our DFT code, with the learned potential PET-MAD choosing the steps (127 atoms): 2,806 s on 16 vCPUs (Intel Xeon).", "rev-vdW-DF2 relaxation of a slab in our DFT code (108 atoms): 56 s on 16 vCPUs (AMD EPYC).", "rev-vdW-DF2 single point on a slab in our DFT code, with a search for lower electronic states, 3 runs (108 to 127 atoms): 31 to 1,487 s each on 16 vCPUs (AMD EPYC, Intel Xeon).", "r²SCAN+rVV10 single point on a slab in our DFT code, with a search for lower electronic states, 2 runs (108 to 127 atoms): 227 to 745 s each on 16 vCPUs (AMD EPYC, Intel Xeon).", "optB88-vdW single point on a slab in our DFT code, with a search for lower electronic states, 2 runs (108 to 127 atoms): 95 to 164 s each on 16 vCPUs (Intel Xeon).", "RPBE single point on a slab in our DFT code, with a search for lower electronic states, 2 runs (108 to 127 atoms): 88 to 122 s each on 16 vCPUs (Intel Xeon).", "searches for saddles and their ends with a learned potential, and not DFT (127 atoms): 22 s on one shared H100.", "rev-vdW-DF2 force constants of an adsorbate by finite differences in our DFT code, 4 runs (127 atoms): 501 to 1,716 s each on 16 vCPUs (AMD EPYC, Intel Xeon)."]}